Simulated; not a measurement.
{"formula": "CrFeSb4", "space_group": "P2/m", "property": "altermagnetism and spin splitting", "method": {"name": "r²SCAN", "program": "dft", "known_error": "Its classing of a given order agreed with a second analysis for all 137 antiferromagnets in our tests, so it is as sure as the calculated order and structure."}, "notes": ["These values belong to the calculated collinear order, which may well not be the real one, and another order would have others.", "In the calculated order, spins are opposed in all of the Cr–Cr pairs at 3.28 Å and in all of the Fe–Fe pairs at 3.28 Å. The real crystal's pattern can be another.", "The values leave out spin–orbit coupling.", "The remaining notes are on the crystal's structure and ground state.", "r²SCAN puts the magnetic metals Cr, Fe and Co too low in energy beside many of their compounds, so one that has been made can seem unstable, most of all where that element is among its competing phases.", "A non-collinear magnetic order, of which none was calculated, may be lower.", "r²SCAN can give a metal moments that are too large, or that the real one lacks, and can choose the wrong order."], "caution": "The crystal's structure or ground state is in some doubt; see the notes after the results.", "values": {"is_altermagnet": false, "largest_spin_moment_within_a_sphere_μB": 3.08}, "structure": {"cell": {"a": 5.953, "b": 3.28, "c": 6.76, "beta": 90.03}, "sites": [["Cr", "1a", 0, 0, 0], ["Fe", "1h", 0.5, 0.5, 0.5], ["Sb", "2m", 0.1933, 0, 0.3689], ["Sb", "2n", 0.3269, 0.5, 0.8512]], "relaxed_in": "r²SCAN", "starting_structure": "a calculated one from the Materials Project"}, "ground_state": {"method": "r²SCAN", "program": "dft", "energy_above_hull_meV_per_atom": 70, "magnetic_order": "antiferromagnetic"}, "notes_on_the_results": {"notes": ["It isn't an altermagnet, since a translation takes one spin's atoms to the other's, which makes the two spins' bands the same at every k-point. None of the orders that were searched is one.", "The remaining notes are on the crystal's structure and ground state.", "In its magnetic order, a distortion strains the crystal by up to 0.3% and shifts atoms by up to 0.01 Å, which is averaged out in the structure that is given."]}}